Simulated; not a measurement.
{"formula": "KGaCl3", "space_group": "P2_1/c", "property": "orbital make-up of the electronic states", "method": {"name": "r²SCAN+rVV10, with Löwdin's projections of the states", "program": "our DFT code", "known_error": "In our tests on 61 crystals, our DFT code and VASP agreed within 0.05 eV on a centre and 1 point on a share nine times in ten, but another choice of orbitals often changes a share by 10 to 60% of itself, and typically moves a centre by 0.1 eV, or by 0.3 for an early metal's d and 0.7 for a metal's p."}, "notes": ["Our DFT code projects the states on free atoms' orbitals, made orthogonal by Löwdin's method, and our own script averages over energy, so counts and shares are approximate.", "A shell's centre is the mean energy of the middle 80% of its filled states, over all its element's atoms, and its marks are the means around their 10% and 90% points. Its count includes its share of the bonds, so a formally empty shell has one too.", "Energies are from the valence-band top, and states are counted down to −17 eV. A shell may have gaps between its marks, so its centre is a mean and needn't be a level. Weight in a distant band can pull a mark far out, and the centre too.", "The shares of the highest filled and the lowest empty state are means over any states that are degenerate with them. Those within 0.3 eV can differ, since a flatter band nearby can outweigh that state.", "The rest of the states lies in shells that aren't named, such as most elements' outer s, or in no orbital, as between the atoms. Most metals' empty p shells aren't projected on, so their neighbours' counts and shares take in part of that weight.", "The remaining notes are on the crystal's structure and ground state.", "The gap of a halide in r²SCAN+rVV10 is typically 25 to 35% too narrow, by our tests."], "caution": "The crystal's structure or ground state is in some doubt; see the notes after the results.", "structure": {"cell": {"a": 7.034, "b": 8.246, "c": 11.692, "beta": 122.56}, "sites": [["K", "4e", 0.2982, 0.1375, 0.251], ["Ga", "4e", 0.3603, 0.5987, 0.4342], ["Cl", "4e", 0.102, -0.0139, 0.7266], ["Cl", "4e", 0.1829, 0.6887, 0.5327], ["Cl", "4e", 0.5328, 0.6796, 0.9176]], "relaxed_in": "r²SCAN+rVV10", "starting_structure": "a calculated one from the Open Quantum Materials Database"}, "values": {"filled_shells": {"K 3p": {"electrons_per_atom": 6.0, "centre_eV": -12.3, "lower_mark_eV": -12.4, "upper_mark_eV": -12.2}, "Ga 4s": {"electrons_per_atom": 1.0, "centre_eV": -6.34, "lower_mark_eV": -14.9, "upper_mark_eV": -0.8}, "Ga 4p": {"electrons_per_atom": 1.6, "centre_eV": null, "lower_mark_eV": null, "upper_mark_eV": -0.5}, "Cl 3p": {"electrons_per_atom": 5.5, "centre_eV": -2.25, "lower_mark_eV": -4.0, "upper_mark_eV": -1.4}}, "shares_within_0.3_eV_of_the_valence_band_top_percent": {"Cl 3p": 59, "Ga 4p": 22, "Ga 4s": 14, "the rest": 4}, "shares_within_0.3_eV_of_the_conduction_band_bottom_percent": {"Ga 4s": 47, "Cl 3p": 31, "Ga 4p": 7, "the rest": 16}, "shares_of_the_highest_filled_state_percent": {"Cl 3p": 59, "Ga 4p": 24, "Ga 4s": 13, "the rest": 4}, "shares_of_the_lowest_empty_state_percent": {"Ga 4s": 47, "Cl 3p": 29, "Ga 4p": 8, "the rest": 16}}, "ground_state": {"method": "r²SCAN+rVV10", "program": "our DFT code", "energy_above_hull_meV_per_atom": 16, "magnetic_order": "none"}, "notes_on_the_results": {"notes": ["Part of Ga 4p lies far down, among the s bands, which pull its lower mark down to −15.1 eV, and can pull its centre too, which comes out at −5.61 eV, so neither is given as a value.", "The highest energy at which K 3p holds most of the states is −12.16 eV, and the next band begins 5.75 eV above that.", "The remaining notes are on the crystal's structure and ground state.", "The crystal's relaxation moved far from the starting structure.", "The crystal lies 16 meV per atom above another structure of this formula, one built by analogy with a form of KInBr₃, in space group P-3."]}, "run_times": {"this_property": ["Our DFT code, r²SCAN+rVV10 single point with density of states (20 atoms, 36 k-points, 336-point k-mesh for the density of states): 87 s on 16 vCPUs (Intel Xeon)."]}}